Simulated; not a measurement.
{"material": "amorphous SiO₂/largely crystalline HfO₂ with an oxide layer of 50% Ce and 50% Ge", "family": "dipole layers between amorphous silica and largely crystalline hafnia", "design": {"dopant": "Ge", "codopant": "Ce", "share": 50}, "added_cations_1e14_per_cm2": {"Ce": 3.63, "Ge": 3.63}, "method": "Learned potentials made this structure. NEP89 quenched the two films, and PET-MAD relaxed them, and then, with every mass set to 25 u, melted the middle of the stack at 5000 K, held it at 3200 K for 4.5 ps, cooled it to 1400 K in 9 ps and then to 100 K, and relaxed it. r²SCAN at 500 eV (PAW, Γ point, dipole correction) then relaxed it for up to 12 steps, towards 0.12 eV/Å. Atoms tagged 0 stayed where the potentials put them, and those tagged 2 moved as one body. The undoped stacks' and crystalline oxides' values were calculated beforehand in the DFT code, with the same PAW files. A threshold shift is the vacuum step of a blank, which is the same stack with a layer of HfO₂, less this stack's.", "check_against_measurements": "This method missed its check: for six elements, differences between mean shifts were 0.32 V off, where 0.25 was allowed and predicting no change gives 0.44. That supports a large change's direction, and not its size. The other quantities are unchecked. No measured shift was compared for Ce. No measured shift was compared for Ge.", "limits": "There is no silicon channel, gate metal or fixed charge, and the layer was put at the interface by hand. The potentials have no explicit long-range electrostatics. PET-MAD's energies favour large dipoles more than r²SCAN's do, so it probably exaggerates differences between layers. The slab's free faces can set its gap. The melt's height is fixed by an assumed volume for each oxide, which the added thickness mostly repeats.", "note": "This is one small glass. Its step scatters from glass to glass by 0.6 to 1.2 V, depending on the layer, so only the mean of many is a prediction. A state's shares are as the DFT code divides it among the atoms, and another division would give other shares.", "zero_of_the_shifts": "The blank only adds HfO₂ to HfO₂, which should shift nothing, yet its vacuum step lies 0.26 ± 0.05 V from that of the stack with no layer, for an unknown cause. So the zero of these shifts is unsure by about that much, and those from the blank were mostly more negative than the measured ones.", "threshold_shift_of_all_cells_V": {"mean": -0.392, "standard_error": 0.061, "cells": 122, "mean_from_the_stack_with_no_layer": -0.126}, "r2SCAN": {"vacuum_step_hafnia_less_silica_eV": -1.415, "slab_gap_eV": 0.936, "highest_filled_state_shares": {"O": 0.94, "Si": 0.0, "Hf": 0.06, "Ce": 0.0, "Ge": 0.0}, "lowest_empty_state_shares": {"O": 0.03, "Si": 0.0, "Hf": 0.0, "Ce": 0.96, "Ge": 0.0}, "threshold_shift_V": 0.027, "largest_force_left_eV_per_angstrom": 0.097, "dopants": {"Ce": {"effective_coordination_number": 4.37, "oxygen_bond_angstrom": 2.2, "share_of_its_oxygens_on_Si": 0.44, "share_of_its_oxygens_on_Hf": 0.39}, "Ge": {"effective_coordination_number": 4.15, "oxygen_bond_angstrom": 1.784, "share_of_its_oxygens_on_Si": 0.12, "share_of_its_oxygens_on_Hf": 0.71}}, "Si_O_Si_bridges": 43, "oxygens_on_one_Si": 10, "O_O_bonds": 0}, "structure_from_the_learned_potentials": {"cell_angstrom": [10.5, 10.5, 29.0], "elements": "O O O Si O O Si Si O O O O O O Si O O Si Si O O O Si O O Si Si Si Si O O O Si Si O O O O O O O O O Si O Si O O O O O O Si Si Si O Si O Si O Si O O Si O Si Si O O O O O O O Hf O O O Hf O O O Hf O O O O Hf Hf Hf O Hf Hf Hf O Hf Hf O Hf O Hf Hf O O O Hf Hf O O O O O Hf O O O Hf O O O Hf Hf O Hf O Hf Hf O O O O O O O O O Hf O O O O O O O Ce Ce Ge O O O O O O O O O O Ce Ge Ge O O Ge O O O Ce O", "tags": "001010111011001110000110000011110101011110001100110011000111111100001100212122211211121222112121112111212212211112122212222121111112221122221212111111111111111111111111", "positions_angstrom": [[1.993, 1.491, 8.762], [4.124, 2.274, 7.365], [1.513, 9.401, 12.42], [9.264, 4.665, 5.84], [8.849, 9.729, 10.344], [5.684, 2.677, 5.333], [5.665, 0.136, 9.109], [4.513, 6.751, 11.939], [7.128, 1.007, 9.504], [8.797, 4.752, 7.395], [7.163, 10.15, 12.307], [0.527, 5.596, 9.46], [2.145, 7.383, 7.825], [10.11, 0.345, 8.517], [5.141, 4.31, 10.078], [6.219, 3.468, 16.741], [3.756, 3.68, 9.432], [0.971, 0.713, 7.754], [4.201, 2.12, 5.759], [4.209, 0.537, 5.397], [8.827, 8.846, 5.85], [4.02, 4.505, 15.664], [8.542, 0.17, 9.09], [0.707, 1.694, 6.471], [6.186, 9.282, 5.829], [2.077, 8.446, 6.592], [9.853, 7.606, 6.16], [4.667, 9.713, 6.218], [5.151, 3.242, 15.526], [4.574, 10.297, 12.156], [5.545, 3.524, 11.448], [6.44, 4.37, 9.046], [0.854, 7.152, 8.789], [6.529, 3.78, 12.709], [7.365, 2.613, 7.464], [4.834, 5.813, 10.654], [4.688, 10.034, 7.806], [2.883, 9.744, 10.245], [0.524, 4.663, 16.438], [0.955, 8.069, 10.106], [2.615, 1.466, 11.748], [10.065, 7.369, 7.786], [2.804, 2.816, 5.186], [7.881, 3.848, 8.382], [4.604, 1.129, 9.864], [9.399, 2.617, 12.49], [1.689, 9.894, 7.197], [1.978, 3.761, 7.463], [9.106, 5.94, 11.184], [5.726, 7.858, 12.188], [3.549, 8.567, 5.917], [7.71, 10.076, 7.853], [3.625, 0.486, 10.992], [9.923, 4.78, 10.416], [2.926, 2.761, 8.332], [8.186, 3.61, 5.167], [1.425, 3.113, 6.078], [5.869, 9.329, 10.069], [8.752, 10.047, 11.931], [9.853, 2.615, 14.056], [5.853, 9.412, 11.703], [7.821, 2.85, 12.393], [4.381, 1.928, 16.083], [2.09, 8.633, 11.122], [9.304, 6.249, 5.424], [7.235, 2.443, 5.842], [7.643, 9.903, 6.243], [7.726, 0.898, 5.551], [8.952, 3.711, 9.583], [10.333, 3.626, 11.592], [0.268, 4.088, 5.507], [0.856, 7.983, 5.608], [8.278, 4.838, 23.78], [7.565, 8.957, 17.511], [1.734, 3.085, 23.404], [9.095, 4.822, 20.163], [8.276, 1.338, 23.776], [0.262, 10.086, 22.019], [9.649, 8.335, 22.306], [2.079, 9.283, 17.691], [9.331, 8.817, 12.748], [0.26, 3.087, 22.017], [7.626, 6.907, 16.667], [1.586, 8.386, 19.92], [1.66, 1.014, 19.557], [2.985, 10.093, 21.821], [9.446, 8.288, 20.091], [1.735, 10.086, 23.406], [1.735, 6.584, 23.4], [6.985, 6.585, 23.408], [4.164, 1.441, 20.086], [2.585, 3.122, 19.822], [4.401, 8.338, 22.303], [0.342, 8.267, 18.238], [3.029, 8.338, 23.772], [8.077, 9.914, 19.499], [7.973, 6.827, 19.833], [6.742, 6.045, 18.452], [6.982, 3.085, 23.405], [9.869, 10.142, 18.372], [7.953, 3.003, 19.684], [0.039, 4.898, 18.601], [0.586, 1.337, 23.832], [6.898, 8.454, 20.006], [3.029, 4.835, 23.771], [9.648, 1.336, 22.305], [5.164, 1.718, 18.272], [5.838, 8.339, 23.833], [5.511, 3.085, 22.015], [8.662, 5.59, 15.57], [7.025, 1.105, 18.974], [0.041, 7.678, 16.251], [3.0, 9.859, 19.576], [2.987, 6.587, 21.817], [3.658, 3.237, 18.119], [5.513, 6.587, 22.018], [4.396, 1.335, 22.305], [0.588, 4.838, 23.83], [0.042, 6.181, 13.815], [8.236, 10.086, 21.822], [6.984, 10.086, 23.405], [9.647, 4.836, 22.305], [8.279, 8.336, 23.778], [5.092, 4.953, 18.15], [0.588, 8.333, 23.831], [2.761, 6.621, 19.721], [3.508, 9.45, 16.221], [7.041, 5.274, 13.009], [4.088, 4.852, 20.135], [9.176, 6.626, 18.161], [7.778, 0.803, 15.78], [8.235, 6.586, 21.822], [0.263, 6.585, 22.011], [5.837, 4.836, 23.83], [7.691, 8.21, 15.06], [1.5, 4.843, 20.108], [4.4, 4.836, 22.301], [5.835, 1.335, 23.831], [2.982, 3.081, 21.818], [3.028, 1.337, 23.781], [3.863, 6.432, 18.083], [8.233, 3.089, 21.821], [1.242, 6.458, 18.314], [5.515, 10.087, 22.012], [1.444, 0.783, 13.376], [2.095, 2.743, 16.216], [7.12, 9.683, 15.902], [4.294, 10.41, 17.992], [9.603, 0.978, 12.137], [8.866, 3.501, 17.98], [5.412, 9.67, 15.64], [3.112, 7.478, 11.606], [5.811, 6.262, 16.068], [6.105, 3.449, 19.294], [2.048, 2.748, 14.303], [0.041, 1.615, 16.806], [2.354, 0.201, 15.205], [8.711, 2.712, 15.943], [0.157, 1.262, 18.614], [4.36, 6.234, 15.081], [9.427, 1.486, 20.024], [3.354, 7.582, 15.439], [10.445, 6.094, 15.54], [5.84, 3.173, 14.08], [4.376, 5.941, 13.35], [0.925, 3.037, 18.562], [8.607, 6.79, 13.081], [4.095, 8.286, 20.218]]}, "structure_after_r2SCAN": {"cell_angstrom": [10.5, 10.5, 29.0], "elements": "O O O Si O O Si Si O O O O O O Si O O Si Si O O O Si O O Si Si Si Si O O O Si Si O O O O O O O O O Si O Si O O O O O O Si Si Si O Si O Si O Si O O Si O Si Si O O O O O O O Hf O O O Hf O O O Hf O O O O Hf Hf Hf O Hf Hf Hf O Hf Hf O Hf O Hf Hf O O O Hf Hf O O O O O Hf O O O Hf O O O Hf Hf O Hf O Hf Hf O O O O O O O O O Hf O O O O O O O Ce Ce Ge O O O O O O O O O O Ce Ge Ge O O Ge O O O Ce O", "tags": "001010111011001110000110000011110101011110001100110011000111111100001100212122211211121222112121112111212212211112122212222121111112221122221212111111111111111111111111", "positions_angstrom": [[1.993, 1.491, 8.762], [4.124, 2.274, 7.365], [1.569, 9.328, 12.416], [9.264, 4.665, 5.84], [8.836, 9.658, 10.301], [5.684, 2.677, 5.333], [5.68, 0.129, 9.1], [4.535, 6.714, 11.872], [7.147, 1.002, 9.512], [8.797, 4.752, 7.395], [7.191, 10.097, 12.295], [0.576, 5.579, 9.416], [2.145, 7.383, 7.825], [10.11, 0.345, 8.517], [5.148, 4.303, 10.039], [6.308, 3.331, 16.609], [3.757, 3.678, 9.424], [0.971, 0.713, 7.754], [4.201, 2.12, 5.759], [4.209, 0.537, 5.397], [8.827, 8.846, 5.85], [4.108, 4.386, 15.532], [8.547, 0.157, 9.083], [0.707, 1.694, 6.471], [6.186, 9.282, 5.829], [2.077, 8.446, 6.592], [9.853, 7.606, 6.16], [4.667, 9.713, 6.218], [5.238, 3.133, 15.389], [4.594, 10.278, 12.136], [5.537, 3.507, 11.403], [6.457, 4.375, 9.034], [0.854, 7.152, 8.789], [6.588, 3.76, 12.601], [7.365, 2.613, 7.464], [4.881, 5.819, 10.573], [4.688, 10.034, 7.806], [2.904, 9.705, 10.224], [0.625, 4.567, 16.287], [0.942, 8.06, 10.109], [2.592, 1.401, 11.722], [10.065, 7.369, 7.786], [2.804, 2.816, 5.186], [7.881, 3.848, 8.382], [4.612, 1.114, 9.857], [9.442, 2.595, 12.344], [1.689, 9.894, 7.197], [1.978, 3.761, 7.463], [9.12, 5.891, 11.08], [5.72, 7.834, 12.16], [3.549, 8.567, 5.917], [7.71, 10.076, 7.853], [3.636, 0.451, 10.971], [9.972, 4.746, 10.339], [2.926, 2.761, 8.332], [8.186, 3.61, 5.167], [1.425, 3.113, 6.078], [5.887, 9.316, 10.052], [8.77, 10.012, 11.878], [9.863, 2.583, 13.92], [5.867, 9.385, 11.683], [7.88, 2.862, 12.211], [4.456, 1.822, 15.921], [2.118, 8.588, 11.092], [9.304, 6.249, 5.424], [7.235, 2.443, 5.842], [7.643, 9.903, 6.243], [7.726, 0.898, 5.551], [8.988, 3.663, 9.541], [10.419, 3.593, 11.494], [0.268, 4.088, 5.507], [0.856, 7.983, 5.608], [8.351, 4.729, 23.607], [7.656, 8.86, 17.331], [1.807, 2.976, 23.231], [9.178, 4.713, 19.994], [8.349, 1.23, 23.603], [0.336, 9.978, 21.846], [9.722, 8.227, 22.132], [2.181, 9.163, 17.521], [9.404, 8.837, 12.726], [0.334, 2.979, 21.844], [7.71, 6.79, 16.516], [1.662, 8.29, 19.745], [1.757, 0.915, 19.331], [3.058, 9.984, 21.648], [9.52, 8.184, 19.906], [1.808, 9.977, 23.233], [1.808, 6.476, 23.227], [7.058, 6.477, 23.235], [4.247, 1.323, 19.922], [2.651, 3.007, 19.658], [4.474, 8.229, 22.13], [0.431, 8.168, 18.054], [3.102, 8.229, 23.599], [8.164, 9.8, 19.318], [8.052, 6.727, 19.668], [6.826, 5.927, 18.294], [7.054, 2.976, 23.232], [9.966, 10.042, 18.19], [8.031, 2.901, 19.528], [0.118, 4.806, 18.437], [0.659, 1.228, 23.659], [6.98, 8.351, 19.82], [3.102, 4.726, 23.598], [9.722, 1.227, 22.132], [5.252, 1.599, 18.126], [5.911, 8.231, 23.66], [5.584, 2.976, 21.842], [8.764, 5.494, 15.413], [7.13, 1.006, 18.773], [0.138, 7.574, 16.067], [3.091, 9.742, 19.407], [3.06, 6.479, 21.644], [3.729, 3.118, 17.96], [5.586, 6.479, 21.845], [4.469, 1.226, 22.132], [0.661, 4.73, 23.657], [0.136, 6.054, 13.643], [8.31, 9.978, 21.648], [7.057, 9.977, 23.232], [9.72, 4.728, 22.132], [8.352, 8.227, 23.605], [5.177, 4.84, 18.016], [0.661, 8.225, 23.658], [2.842, 6.517, 19.545], [3.596, 9.38, 16.061], [7.072, 5.252, 12.921], [4.171, 4.746, 19.965], [9.258, 6.523, 17.989], [7.877, 0.681, 15.563], [8.308, 6.477, 21.649], [0.336, 6.477, 21.838], [5.91, 4.727, 23.656], [7.764, 8.087, 14.901], [1.577, 4.731, 19.934], [4.473, 4.727, 22.128], [5.908, 1.227, 23.658], [3.055, 2.973, 21.645], [3.1, 1.229, 23.608], [3.937, 6.3, 17.9], [8.306, 2.981, 21.648], [1.319, 6.362, 18.155], [5.588, 9.978, 21.839], [1.399, 0.704, 13.322], [2.184, 2.66, 16.101], [7.203, 9.57, 15.721], [4.385, 10.304, 17.818], [9.621, 0.957, 12.005], [8.931, 3.407, 17.813], [5.502, 9.584, 15.456], [3.126, 7.416, 11.539], [5.914, 6.13, 15.895], [6.182, 3.324, 19.154], [2.044, 2.68, 14.202], [0.082, 1.532, 16.622], [2.408, 0.172, 15.127], [8.758, 2.616, 15.804], [0.225, 1.163, 18.432], [4.435, 6.133, 14.965], [9.514, 1.39, 19.847], [3.454, 7.503, 15.307], [10.552, 5.986, 15.367], [5.989, 3.078, 13.978], [4.398, 5.84, 13.24], [0.993, 2.935, 18.386], [8.694, 6.752, 12.976], [4.175, 8.175, 20.034]]}, "run_times": ["melt and quench of 2 cells with the learned potential PET-MAD, 64 runs (168 atoms): 2,917 to 5,629 s each on 4 vCPUs (AMD EPYC, Intel Xeon).", "r²SCAN relaxation, 128 runs (168 atoms): 474 to 12,619 s each on 16 vCPUs (AMD EPYC, Intel Xeon).", "HSE06 single point, 4 runs (168 atoms): 518 to 1,249 s each on 16 vCPUs (AMD EPYC, Intel Xeon)."]}